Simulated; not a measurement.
{"series": "The ions of Rh(EtCp)(CO)ₙ, in the gas", "what_changes": "the number of CO ligands, n", "about": "These values are gathered from the members' own records, and the series may have further members that aren't given here. A pair of members is compared in the methods that have both. The methods disagree on it if two put it in opposite orders, each by more than any stated margin, and it's otherwise too close to tell if one is within that margin. Signs are counted likewise. A percentage is null where the mean size is within the margin. Agreement between methods doesn't show that they're right.", "quantities": [{"quantity": "the vertical ionisation energy, in eV", "methods_and_checks": ["Single points in PySCF, in a triple-zeta basis with diffuse functions (quadruple zeta for CCSD(T)), on ωB97X-D3(BJ) structures, with a shared spin–orbit shift and, unless the value is vertical, zero-point energy. A member may never have been made. The check that follows covers only the members that are marked as within it. On 24 measured vertical ionisation energies of transition metals' compounds (d⁰ and d¹⁰ halides and oxides, metallocenes and two carbonyls), ωB97M-V is off by a mean of 0.22 eV (2.3%), which passes the limit of 5% that was set beforehand, as do its trends."], "members": [{"member": "Rh(EtCp)", "note": "In the reference determinant of B2GP-PLYP-D3(BJ), Rh(EtCp)⁺ at the neutral's structure is a mixture of spins (⟨S²⟩ is 1.08, against 0.75 for a pure doublet), which makes B2GP-PLYP-D3(BJ) less sure.", "ωB97M-V": 6.46, "PBE0-D3(BJ)": 6.44, "r²SCAN-D4": 6.36, "B2GP-PLYP-D3(BJ)": 6.52, "CCSD(T)": 6.37}, {"member": "Rh(EtCp)(CO)", "note": "The triplet of Rh(EtCp)(CO) lies too close to its singlet to be sure of its spin.", "ωB97M-V": 6.78, "PBE0-D3(BJ)": 6.71, "r²SCAN-D4": 6.68, "B2GP-PLYP-D3(BJ)": 6.85}, {"member": "Rh(EtCp)(CO)2", "ωB97M-V": 7.45, "PBE0-D3(BJ)": 7.42, "r²SCAN-D4": 7.42, "B2GP-PLYP-D3(BJ)": 7.49}], "agreement": {"margin": 0.05, "all methods": {"on_each_member's_sign": {"agree": 3, "disagree": 0}, "on_each_pair's_order": {"agree": 3, "disagree": 0}}, "PBE0-D3(BJ) against ωB97M-V": {"on_each_member's_sign": {"agree": 3, "disagree": 0}, "on_each_pair's_order": {"agree": 3, "disagree": 0}, "mean_difference": -0.04, "mean_absolute_difference_as_percent_of_the_mean_size": 0.6, "mean_absolute_difference_in_changes_between_members_as_percent_of_their_mean_size": 5.1}, "r²SCAN-D4 against ωB97M-V": {"on_each_member's_sign": {"agree": 3, "disagree": 0}, "on_each_pair's_order": {"agree": 3, "disagree": 0}, "mean_difference": -0.0767, "mean_absolute_difference_as_percent_of_the_mean_size": 1.1, "mean_absolute_difference_in_changes_between_members_as_percent_of_their_mean_size": 7.1}, "B2GP-PLYP-D3(BJ) against ωB97M-V": {"on_each_member's_sign": {"agree": 3, "disagree": 0}, "on_each_pair's_order": {"agree": 3, "disagree": 0}, "mean_difference": 0.0567, "mean_absolute_difference_as_percent_of_the_mean_size": 0.8, "mean_absolute_difference_in_changes_between_members_as_percent_of_their_mean_size": 3.0}}}, {"quantity": "the adiabatic ionisation energy, in eV", "methods_and_checks": ["Single points in PySCF, in a triple-zeta basis with diffuse functions (quadruple zeta for CCSD(T)), on ωB97X-D3(BJ) structures, with a shared spin–orbit shift and, unless the value is vertical, zero-point energy. A member may never have been made. Each ion has the lowest form that any start reached. Other isomers weren't searched for, and may lie lower. The check that follows covers only the members that are marked as within it. On 23 measured adiabatic ionisation energies of transition metals' compounds (small oxides, carbonyls, Cp compounds and three monofluorides), ωB97M-V is off by a mean of 0.22 eV (2.9%), which passes the limit of 5% that was set beforehand, as do its trends."], "members": [{"member": "Rh(EtCp)", "ωB97M-V": 6.28, "PBE0-D3(BJ)": 6.24, "r²SCAN-D4": 6.17, "B2GP-PLYP-D3(BJ)": 6.13, "CCSD(T)": 6.17}, {"member": "Rh(EtCp)(CO)", "note": "The triplet of Rh(EtCp)(CO) lies too close to its singlet to be sure of its spin.", "ωB97M-V": 6.54, "PBE0-D3(BJ)": 6.55, "r²SCAN-D4": 6.59, "B2GP-PLYP-D3(BJ)": 6.71}, {"member": "Rh(EtCp)(CO)2", "ωB97M-V": 7.08, "PBE0-D3(BJ)": 7.15, "r²SCAN-D4": 7.22, "B2GP-PLYP-D3(BJ)": 7.31}], "agreement": {"margin": 0.05, "all methods": {"on_each_member's_sign": {"agree": 3, "disagree": 0}, "on_each_pair's_order": {"agree": 3, "disagree": 0}}, "PBE0-D3(BJ) against ωB97M-V": {"on_each_member's_sign": {"agree": 3, "disagree": 0}, "on_each_pair's_order": {"agree": 3, "disagree": 0}, "mean_difference": 0.0133, "mean_absolute_difference_as_percent_of_the_mean_size": 0.6, "mean_absolute_difference_in_changes_between_members_as_percent_of_their_mean_size": 13.8}, "r²SCAN-D4 against ωB97M-V": {"on_each_member's_sign": {"agree": 3, "disagree": 0}, "on_each_pair's_order": {"agree": 3, "disagree": 0}, "mean_difference": 0.0267, "mean_absolute_difference_as_percent_of_the_mean_size": 1.5, "mean_absolute_difference_in_changes_between_members_as_percent_of_their_mean_size": 31.3}, "B2GP-PLYP-D3(BJ) against ωB97M-V": {"on_each_member's_sign": {"agree": 3, "disagree": 0}, "on_each_pair's_order": {"agree": 3, "disagree": 0}, "mean_difference": 0.0833, "mean_absolute_difference_as_percent_of_the_mean_size": 2.8, "mean_absolute_difference_in_changes_between_members_as_percent_of_their_mean_size": 47.5}}}, {"quantity": "the adiabatic electron affinity, in eV", "methods_and_checks": ["Single points in PySCF, in a triple-zeta basis with diffuse functions (quadruple zeta for CCSD(T)), on ωB97X-D3(BJ) structures, with a shared spin–orbit shift and, unless the value is vertical, zero-point energy. A member may never have been made. Each ion has the lowest form that any start reached. Other isomers weren't searched for, and may lie lower. The check that follows covers only the members that are marked as within it. On 36 measured adiabatic electron affinities of transition metals' compounds (mostly oxides and carbonyls, with only two halides), ωB97M-V is off by a mean of 0.20 eV (9.8%), which passes the limit of 12% that was set beforehand, as do its trends."], "members": [{"member": "Rh(EtCp)", "ωB97M-V": 0.52, "PBE0-D3(BJ)": 0.63, "r²SCAN-D4": 0.79, "B2GP-PLYP-D3(BJ)": 0.63, "CCSD(T)": 0.77}, {"member": "Rh(EtCp)(CO)", "note": "The triplet of Rh(EtCp)(CO) lies too close to its singlet to be sure of its spin.", "ωB97M-V": 1.39, "PBE0-D3(BJ)": 1.45, "r²SCAN-D4": 1.58, "B2GP-PLYP-D3(BJ)": 1.55}, {"member": "Rh(EtCp)(CO)2", "ωB97M-V": 0.42, "PBE0-D3(BJ)": 0.53, "r²SCAN-D4": 0.74, "B2GP-PLYP-D3(BJ)": 0.6}], "agreement": {"margin": 0.05, "all methods": {"on_each_member's_sign": {"agree": 3, "disagree": 0}, "on_each_pair's_order": {"agree": 2, "disagree": 0, "too_close_to_tell": 1}}, "PBE0-D3(BJ) against ωB97M-V": {"on_each_member's_sign": {"agree": 3, "disagree": 0}, "on_each_pair's_order": {"agree": 3, "disagree": 0}, "mean_difference": 0.0933, "mean_absolute_difference_as_percent_of_the_mean_size": 12.0, "mean_absolute_difference_in_changes_between_members_as_percent_of_their_mean_size": 5.2}, "r²SCAN-D4 against ωB97M-V": {"on_each_member's_sign": {"agree": 3, "disagree": 0}, "on_each_pair's_order": {"agree": 2, "disagree": 0, "too_close_to_tell": 1}, "mean_difference": 0.26, "mean_absolute_difference_as_percent_of_the_mean_size": 33.5, "mean_absolute_difference_in_changes_between_members_as_percent_of_their_mean_size": 13.4}, "B2GP-PLYP-D3(BJ) against ωB97M-V": {"on_each_member's_sign": {"agree": 3, "disagree": 0}, "on_each_pair's_order": {"agree": 2, "disagree": 0, "too_close_to_tell": 1}, "mean_difference": 0.15, "mean_absolute_difference_as_percent_of_the_mean_size": 19.3, "mean_absolute_difference_in_changes_between_members_as_percent_of_their_mean_size": 7.2}}}, {"quantity": "the peak of the total cross section for ionisation by electrons, in Å²", "methods_and_checks": ["The binary-encounter-Bethe (BEB) model, on PySCF's Hartree–Fock orbitals with its threshold moved to DFT's ionisation energy, or on G₀W₀'s levels from ωB97X-D3(BJ). Both have core potentials beyond Ne. On 1 measured peak cross section of a transition metal's compound, BEB on Hartree–Fock's levels is off by 0.30 Å² (2.0%), but that is too few to judge."], "members": [{"member": "Rh(EtCp)", "BEB on Hartree–Fock's levels": 22.6, "BEB on G₀W₀'s levels": 27.0}, {"member": "Rh(EtCp)(CO)", "note": "The triplet of Rh(EtCp)(CO) lies too close to its singlet to be sure of its spin.", "BEB on Hartree–Fock's levels": 24.0, "BEB on G₀W₀'s levels": 28.4}, {"member": "Rh(EtCp)(CO)2", "BEB on Hartree–Fock's levels": 25.3, "BEB on G₀W₀'s levels": 29.9}], "agreement": {"BEB on G₀W₀'s levels against BEB on Hartree–Fock's levels": {"on_each_member's_sign": {"agree": 3, "disagree": 0}, "on_each_pair's_order": {"agree": 3, "disagree": 0}, "mean_difference": 4.47, "mean_absolute_difference_as_percent_of_the_mean_size": 18.6, "mean_absolute_difference_in_changes_between_members_as_percent_of_their_mean_size": 7.4}}}, {"quantity": "the mean static electronic polarisability, in Å³", "methods_and_checks": ["ωB97M-V without its VV10 term, in PySCF, with all electrons in x2c-TZVPPall and diffuse functions. The polarisability is the electronic part alone, from the dipole in small static fields. The check that follows covers only the members that are marked as within it. On 16 measured polarisabilities (of hydrides, halides, three metallocenes and OsO4), ωB97M-V is off by a mean of 0.31 Å³ (3.6%), which passes the limit of 6% that was set beforehand, as do its trends."], "members": [{"member": "Rh(EtCp)", "ωB97M-V": 16.5}, {"member": "Rh(EtCp)(CO)", "note": "The triplet of Rh(EtCp)(CO) lies too close to its singlet to be sure of its spin.", "ωB97M-V": 18.8}, {"member": "Rh(EtCp)(CO)2", "ωB97M-V": 20.8}]}]}